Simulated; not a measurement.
{"formula": "Hg2RhF8", "space_group": "P-1", "property": "effective masses", "method": {"name": "r²SCAN without spin–orbit coupling or phonons, as the bare bands' conductivity masses, averaged over each edge's carriers at 300 K", "program": "The DFT code and BoltzTraP2 26.3.1"}, "notes": ["A carrier's mass is the harmonic mean over directions.", "The distance to the next band is the least at one k-point, among the states within 0.1 eV of the edge.", "A density-of-states mass is that of one band with both spins which would hold as many carriers.", "Spin–orbit coupling on its heavy atoms can change the masses markedly.", "The moments are held in their order, which a real crystal may have lost at 300 K. Another order, even of nearly the same energy, can halve or double a heavy mass.", "Values are capped at 50 mₑ. A heavier mass is only rough, and the interpolation's noise can make it far too light.", "Coordinates of k are in the reciprocal axes of the conventional cell.", "The remaining notes are on the crystal's structure and ground state.", "The magnetic orders were compared without spin–orbit coupling, which is strong on Rh, and can change which is lowest.", "r²SCAN can choose the wrong magnetic order, or give one to a crystal that really has none."], "caution": "Some of these results are doubtful; see the notes after them.", "structure": {"cell": {"a": 4.597, "b": 5.914, "c": 6.136, "alpha": 76.16, "beta": 72.96, "gamma": 76.63}, "sites": [["Hg", "2i", 0.3612, 0.3503, 0.3337], ["Rh", "1a", 0, 0, 0], ["F", "2i", 0.1922, 0.608, 0.575], ["F", "2i", 0.2453, 0.6805, 0.0271], ["F", "2i", 0.2546, 0.1114, 0.1269], ["F", "2i", 0.2658, 0.0543, 0.696]], "relaxed_in": "r²SCAN", "starting_structure": "a calculated one from the Alexandria database"}, "values": {"electron_mass_mₑ": 19, "electron_masses_by_direction_mₑ": {"at 13° from the normal to the ab plane": 11, "at 4° from a": 15, "at 2° from the normal to the ac plane": "over 50"}, "electron_density_of_states_mass_mₑ": 9.8, "effective_density_of_conduction_states_at_300_K_per_cm3": 7.7e+20, "conduction_bottom_at": "zone-boundary point k = (0.5, 0.5, 0)", "distance_to_the_next_conduction_band_of_its_spin_eV": 1.28, "distance_to_the_conduction_bottom_of_the_other_spin_eV": 1.35, "hole_mass_mₑ": 47, "hole_masses_by_direction_mₑ": {"at 21° from [110]": 26, "at 12° from [1−10]": "over 50", "at 14° from the normal to the ab plane": "over 50"}, "hole_density_of_states_mass_mₑ": 20, "effective_density_of_valence_states_at_300_K_per_cm3": 2.2e+21, "valence_top_at": "near k = (0.13, 0.45, 0)", "distance_to_the_next_valence_band_of_its_spin_eV": 0.14, "distance_to_the_valence_top_of_the_other_spin_eV": 0.28}, "ground_state": {"method": "r²SCAN", "program": "dft", "energy_above_hull_meV_per_atom": 0, "magnetic_order": "ferromagnetic", "kind_of_order_is_decided_in_this_method": false}, "notes_on_the_results": {"notes": ["Electrons, whose edge lies at the zone-boundary point k = (0.5, 0.5, 0): 11.2 mₑ at 13° from the normal to the ab plane, 14.6 at 4° from a and 340 at 2° from the normal to the ac plane, with a harmonic mean of 18.6. Their density-of-states mass, that of one band with both spins which would hold as many carriers as all their valleys do, is 9.78 mₑ. At the edge's own wavevector, the next band of its spin lies 1.92 eV higher. Among the states within 0.1 eV of the edge, that vertical distance falls to about 1.28 eV. The other spin's edge lies about 1.35 eV higher.", "Holes, whose edge lies at a point near k = (0.13, 0.45, 0): 26.4 mₑ at 21° from [110], 56 at 12° from [1−10] and 130 at 14° from the normal to the ab plane, with a harmonic mean of 47.2. Their density-of-states mass, that of one band with both spins which would hold as many carriers as all their valleys do, is 19.5 mₑ. At the edge's own wavevector, the next band of its spin lies 0.32 eV lower. Among the states within 0.1 eV of the edge, that vertical distance falls to about 0.14 eV. The other spin's edge lies about 0.28 eV lower.", "HSE06 puts the valence top near k = (0.4, 0.25, 0.25), so the holes' masses may differ from these.", "The gap of these bands, 0.55 eV, is well under HSE06's, 2.32, so their edges may be other states than the real ones, or have other shapes.", "The remaining notes are on the crystal's structure and ground state.", "The crystal's relaxation began in space group C2/m with 11 atoms in the primitive cell, and didn't keep that symmetry.", "The magnetic order is undecided, since the lowest states are too close to rank with confidence.", "The gap depends on the order: in r²SCAN and on the same k-points, another state, with opposed spins and no net moment, has a gap that is 0.07 eV wider.", "Without a U, the gap in r²SCAN of a compound with moments on an open d shell can be several times too narrow."], "on_the_method": {"known_error": "We have no test on magnets or on bands as narrow as its electrons' and holes', whose masses depend strongly on the functional, and whose real carriers often hop as small polarons."}}, "run_times": {"this_property": ["r²SCAN single point with band energies, 5 runs (11 atoms, 240 k-points, spin-polarised): from 11 s (bands at 190 k-points) to 55 s (bands at 320 k-points) on 16 vCPUs, summing to 2.9 min.", "BoltzTraP2, band interpolation and Boltzmann transport (11 atoms, 5 bands, 230 irreducible k-points): 4 s on 4 vCPUs (Intel Xeon).", "Together these used 47 vCPU-minutes."]}}